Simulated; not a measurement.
{"formula": "Ca2Pt2Ge", "space_group": "Fdd2", "property": "plasma frequency and Fermi velocity", "method": {"name": "r²SCAN", "program": "The DFT code and BoltzTraP2 26.3.1", "known_error": "In our tests on 28 metals, its plasma frequencies missed the measured ones by 13% in the median and were mostly too high, most of all in the magnets Fe and FeSn, at 1.7 and 2.6 times the measured."}, "notes": ["BoltzTraP2 interpolated the bands from 1330 irreducible k-points. The sums over the Fermi surface are at 300 K, without spin–orbit coupling. The plasma frequency is Drude's, unscreened. All electrons are taken to have one mean free path λ, which isn't calculated. Correlations that make electrons heavier are left out."], "structure": {"cell": {"a": 9.804, "b": 15.662, "c": 5.562}, "sites": [["Ca", "16b", 0.0836, 0.2041, 0], ["Pt", "16b", 0.0896, 0.1265, 0.5016], ["Ge", "8a", 0, 0, 0.275]], "relaxed_in": "r²SCAN", "starting_structure": "a guess, made by putting other elements into another crystal's structure, and relaxing or resizing it with learned potentials"}, "values": {"plasma_frequency_eV": 2.84, "rms_fermi_velocity_1e5_m_per_s": 4.42, "resistivity_times_mean_free_path_1e-16_ohm_m2": 30.0, "lowest_plasma_frequency_eV": 1.78, "highest_plasma_frequency_eV": 3.72, "resistivity_times_mean_free_path_along_best_axis_1e-16_ohm_m2": 20.0, "resistivity_times_mean_free_path_along_worst_axis_1e-16_ohm_m2": 57.6}, "ground_state": {"method": "r²SCAN", "program": "dft", "energy_above_hull_meV_per_atom": 10, "magnetic_order": "none"}, "notes_on_the_results": {"notes": ["The plasma frequency is 3.72 eV along b, 2.66 along a and 1.78 along c, with a root mean square of 2.84. On their own k-mesh, these sums have 0.34 states per eV and atom at the Fermi level.", "The resistivity times λ is 20.0 × 10⁻¹⁶ Ω m² along b, 30.8 along a and 57.6 along c, with a harmonic mean of 30.0.", "The remaining notes are on the crystal's structure and ground state.", "The crystal lies 10 meV per atom above another structure of this formula, one from the Materials Project in space group C2/c."]}, "run_times": {"this_property": ["r²SCAN single point with band energies, 7 runs (10 atoms, 240 k-points): from 13 s (bands at 70 k-points) to 75 s (bands at 1,330 k-points) on 16 vCPUs (Intel Xeon), summing to 4.5 min.", "BoltzTraP2, band interpolation and Boltzmann transport, 4 runs (10 atoms, 4 bands): from 2 s (176 irreducible k-points) to 8 s (1,330 irreducible k-points) on 4 vCPUs (AMD EPYC), summing to 16 s.", "Together these used 74 vCPU-minutes."]}}